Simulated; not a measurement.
{"material": "amorphous SiO₂/largely crystalline HfO₂ with an oxide layer of 50% Dy and 50% W", "family": "dipole layers between amorphous silica and largely crystalline hafnia", "design": {"dopant": "Dy", "codopant": "W", "share": 50}, "added_cations_1e14_per_cm2": {"Dy": 3.63, "W": 3.63}, "method": "Learned potentials made this structure. NEP89 quenched the two films, and PET-MAD relaxed them, and then, with every mass set to 25 u, melted the middle of the stack at 5000 K, held it at 3200 K for 4.5 ps, cooled it to 1400 K in 9 ps and then to 100 K, and relaxed it. r²SCAN in our DFT code at 500 eV (PAW, Γ point, dipole correction) then relaxed it for up to 12 steps, towards 0.12 eV/Å. Atoms tagged 0 stayed where the potentials put them, and those tagged 2 moved as one body. The undoped stacks' and crystalline oxides' values were calculated beforehand in our DFT code, with the same PAW files. A threshold shift is the vacuum step of a blank, which is the same stack with a layer of HfO₂, less this stack's. The learned potential is poor for open 4f shells, so it melted Y in place of Dy, and only the DFT relaxation tells the two apart. There Dy is trivalent, with its 4f electrons held in the core, so their levels are left out of the gap.", "check_against_measurements": "This method missed its check: for six elements, differences between mean shifts were 0.32 V off, where 0.25 was allowed and predicting no change gives 0.44. That supports a large change's direction, and not its size. The other quantities are unchecked. Measured with Dy alone, in other stacks: about −0.25 V from a 1 nm cap, of which an unknown share reached the interface (Van Elshocht et al., Journal of Vacuum Science and Technology B 27, 209, 2009). No measured shift was compared for W.", "limits": "There is no silicon channel, gate metal or fixed charge, and the layer was put at the interface by hand. The potentials have no explicit long-range electrostatics. PET-MAD's energies favour large dipoles more than r²SCAN's do, so it probably exaggerates differences between layers. The slab's free faces can set its gap. The melt's height is fixed by an assumed volume for each oxide, which the added thickness mostly repeats.", "note": "This is one small glass. Its step scatters from glass to glass by 0.6 to 1.2 V, depending on the layer, so only the mean of many is a prediction. A state's shares are as our DFT code divides it among the atoms, and another division would give other shares.", "caution": "Some of these results are doubtful; see the notes after them.", "zero_of_the_shifts": "The blank only adds HfO₂ to HfO₂, which should shift nothing, yet its vacuum step lies 0.26 ± 0.05 V from that of the stack with no layer, for an unknown cause. So the zero of these shifts is unsure by about that much, and those from the blank were mostly more negative than the measured ones.", "threshold_shift_of_all_cells_V": {"mean": -0.297, "standard_error": 0.073, "cells": 128, "mean_from_the_stack_with_no_layer": -0.032}, "r2SCAN": {"vacuum_step_hafnia_less_silica_eV": -1.151, "slab_gap_eV": 3.059, "highest_filled_state_shares": {"Si": 0.0, "O": 0.95, "Hf": 0.05, "W": 0.0, "Dy": 0.0}, "lowest_empty_state_shares": {"Si": 0.0, "O": 0.36, "Hf": 0.02, "W": 0.59, "Dy": 0.02}, "threshold_shift_V": -0.824, "largest_force_left_eV_per_angstrom": 0.457, "dopants": {"Dy": {"effective_coordination_number": 4.9, "oxygen_bond_angstrom": 2.225, "share_of_its_oxygens_on_Si": 0.12, "share_of_its_oxygens_on_Hf": 0.56}, "W": {"effective_coordination_number": 4.53, "oxygen_bond_angstrom": 1.849, "share_of_its_oxygens_on_Si": 0.11, "share_of_its_oxygens_on_Hf": 0.39}}, "Si_O_Si_bridges": 46, "oxygens_on_one_Si": 4, "O_O_bonds": 0}, "structure_from_the_learned_potentials": {"cell_angstrom": [10.5, 10.5, 30.0], "elements": "Si Si O O O Si O Si Si O O Si O O Si O O O O O O Si O O Si Si Si Si O O O Si O O O O Si O Si O O O O O Si O O O Si O O Si O Si O O Si O O O Si O Si O O O O O Si O Si O O O O Hf O Hf O Hf O O Hf O Hf Hf O O Hf O O O Hf O Hf O Hf O O O Hf O Hf O Hf Hf O Hf O O O O O O O O O O O O Hf O O O O Hf Hf O O Hf O O O Hf Hf Hf O Hf O O Hf O O O W O Dy W O O Dy O O Dy O O O W O O O O O W O Dy O O O O", "tags": "01101100010001111011011010111101100111011111110010010011101000001100010021211111222212222112121221111122111221211121212122121212122221222111221111111111111111111111111111", "positions_angstrom": [[5.265, 9.789, 6.173], [7.575, 5.732, 9.204], [0.77, 4.354, 15.661], [4.364, 3.748, 6.578], [8.575, 4.937, 10.274], [1.114, 7.4, 12.747], [2.082, 4.79, 7.229], [4.171, 7.804, 8.187], [0.012, 1.104, 6.9], [2.445, 7.22, 11.827], [4.382, 6.175, 7.906], [0.307, 8.926, 5.909], [2.952, 1.602, 7.383], [9.364, 1.419, 13.034], [9.102, 8.634, 11.233], [6.129, 3.218, 10.899], [6.625, 5.527, 12.334], [5.263, 8.869, 7.551], [10.018, 2.505, 10.743], [9.219, 10.257, 11.151], [6.665, 4.502, 8.699], [3.705, 8.136, 11.35], [1.802, 2.932, 9.108], [0.81, 10.486, 6.012], [10.029, 1.095, 11.615], [8.231, 9.89, 6.146], [0.736, 4.49, 14.036], [6.535, 6.998, 11.63], [4.065, 4.707, 15.695], [1.073, 0.628, 11.79], [0.596, 0.721, 8.398], [6.212, 3.947, 12.354], [7.283, 3.055, 13.178], [3.448, 6.298, 5.537], [4.139, 8.991, 5.247], [7.732, 8.072, 11.931], [2.652, 0.52, 11.476], [8.103, 2.575, 9.161], [2.056, 1.378, 8.716], [0.826, 6.013, 13.52], [9.252, 8.161, 9.715], [2.222, 9.293, 17.417], [6.628, 6.758, 10.022], [3.701, 2.263, 14.806], [9.32, 3.582, 9.723], [3.397, 1.721, 12.243], [1.498, 8.148, 5.118], [10.365, 4.466, 8.705], [8.699, 2.651, 13.85], [6.758, 9.815, 5.487], [2.825, 8.132, 7.328], [6.531, 3.058, 9.343], [8.307, 6.558, 7.998], [2.994, 7.885, 5.721], [3.9, 8.075, 9.744], [2.847, 0.607, 9.865], [3.431, 2.925, 13.306], [8.932, 0.849, 6.537], [10.322, 7.865, 11.934], [9.318, 9.075, 5.219], [3.603, 5.219, 6.798], [0.397, 2.699, 6.79], [4.455, 2.186, 7.185], [5.073, 0.924, 6.348], [1.304, 8.635, 13.777], [9.788, 3.864, 13.642], [5.297, 2.321, 8.584], [10.45, 8.149, 7.327], [1.056, 3.74, 7.898], [5.099, 7.644, 12.008], [9.045, 8.014, 8.157], [8.076, 9.159, 7.579], [2.178, 5.741, 24.823], [4.016, 2.275, 19.28], [9.174, 5.741, 24.819], [9.191, 8.787, 19.501], [0.606, 2.359, 19.273], [3.9, 6.159, 20.746], [0.595, 4.81, 19.064], [7.427, 0.904, 20.83], [9.167, 2.932, 24.879], [2.173, 0.49, 24.829], [0.425, 1.782, 24.457], [0.429, 0.529, 22.873], [9.214, 3.278, 19.332], [9.18, 9.62, 23.359], [9.179, 0.492, 24.83], [0.424, 3.255, 23.07], [3.926, 7.031, 24.455], [7.306, 4.873, 19.163], [5.707, 7.196, 20.991], [5.675, 8.181, 24.882], [7.462, 6.125, 20.746], [5.671, 0.49, 24.815], [2.127, 8.718, 19.433], [7.434, 0.524, 22.872], [2.177, 4.368, 23.351], [9.193, 4.644, 21.061], [2.138, 4.666, 21.213], [2.247, 1.948, 21.057], [5.638, 3.494, 19.641], [5.666, 9.908, 21.223], [9.171, 4.366, 23.353], [7.412, 5.777, 22.873], [0.404, 6.048, 20.706], [3.974, 0.843, 20.794], [8.695, 9.18, 17.319], [5.669, 4.371, 23.355], [2.178, 2.933, 24.879], [9.212, 7.226, 20.917], [2.176, 8.183, 24.881], [8.978, 4.188, 17.393], [2.238, 9.902, 21.144], [5.693, 1.977, 21.11], [7.43, 8.501, 23.07], [7.29, 2.309, 19.182], [5.671, 5.739, 24.833], [7.385, 10.169, 19.269], [3.914, 0.522, 22.868], [0.731, 0.217, 15.642], [5.676, 9.612, 23.352], [5.668, 2.931, 24.879], [2.09, 7.191, 20.877], [3.927, 8.497, 23.062], [8.584, 6.55, 16.731], [3.921, 1.782, 24.449], [2.304, 3.418, 19.596], [3.923, 3.245, 23.054], [5.708, 4.704, 21.24], [7.425, 7.03, 24.457], [0.429, 8.501, 23.06], [0.43, 5.778, 22.868], [7.418, 3.251, 23.06], [0.472, 0.865, 20.768], [0.429, 7.035, 24.451], [2.177, 9.619, 23.353], [3.93, 5.774, 22.871], [5.679, 8.689, 19.582], [3.92, 4.79, 19.302], [0.405, 9.988, 19.328], [7.421, 1.784, 24.451], [9.181, 8.181, 24.882], [2.587, 2.928, 17.271], [4.039, 10.099, 19.18], [7.381, 8.062, 16.668], [0.88, 7.571, 16.069], [7.509, 0.91, 17.279], [7.263, 4.992, 16.978], [3.935, 7.616, 19.239], [9.192, 1.936, 20.914], [0.146, 2.207, 16.44], [5.956, 9.126, 17.387], [8.651, 2.095, 15.379], [4.164, 10.247, 16.949], [3.367, 9.634, 11.867], [7.442, 7.615, 19.17], [5.334, 1.551, 16.673], [1.605, 9.145, 15.558], [5.749, 3.85, 17.46], [9.317, 1.633, 17.921], [1.985, 3.658, 13.378], [7.169, 4.533, 15.346], [0.353, 7.459, 18.978], [4.161, 3.154, 16.406], [6.195, 6.534, 16.975], [0.141, 5.899, 17.167], [7.251, 8.515, 15.033], [3.336, 9.431, 15.139], [9.133, 9.912, 21.215], [4.701, 3.861, 12.967]]}, "structure_after_r2SCAN": {"cell_angstrom": [10.5, 10.5, 30.0], "elements": "Si Si O O O Si O Si Si O O Si O O Si O O O O O O Si O O Si Si Si Si O O O Si O O O O Si O Si O O O O O Si O O O Si O O Si O Si O O Si O O O Si O Si O O O O O Si O Si O O O O Hf O Hf O Hf O O Hf O Hf Hf O O Hf O O O Hf O Hf O Hf O O O Hf O Hf O Hf Hf O Hf O O O O O O O O O O O O Hf O O O O Hf Hf O O Hf O O O Hf Hf Hf O Hf O O Hf O O O W O Dy W O O Dy O O Dy O O O W O O O O O W O Dy O O O O", "tags": "01101100010001111011011010111101100111011111110010010011101000001100010021211111222212222112121221111122111221211121212122121212122221222111221111111111111111111111111111", "positions_angstrom": [[5.265, 9.789, 6.173], [7.57, 5.736, 9.198], [0.988, 4.59, 15.559], [4.364, 3.748, 6.578], [8.572, 4.945, 10.264], [1.245, 7.705, 12.807], [2.082, 4.79, 7.229], [4.171, 7.804, 8.187], [0.012, 1.104, 6.9], [2.49, 7.374, 11.815], [4.382, 6.175, 7.906], [0.307, 8.926, 5.909], [2.952, 1.602, 7.383], [9.479, 1.614, 13.066], [9.139, 8.719, 11.245], [6.304, 3.166, 10.92], [6.6, 5.564, 12.261], [5.263, 8.869, 7.551], [10.01, 2.532, 10.718], [9.129, 10.353, 11.211], [6.665, 4.502, 8.699], [3.772, 8.251, 11.333], [1.798, 2.937, 9.094], [0.81, 10.486, 6.012], [10.026, 1.153, 11.628], [8.231, 9.89, 6.146], [0.924, 4.776, 13.944], [6.566, 7.041, 11.59], [4.881, 5.306, 15.019], [1.051, 0.614, 11.735], [0.596, 0.721, 8.398], [6.333, 3.966, 12.345], [7.468, 3.302, 13.292], [3.448, 6.298, 5.537], [4.139, 8.991, 5.247], [7.806, 8.049, 11.917], [2.657, 0.618, 11.554], [8.135, 2.587, 9.079], [2.056, 1.378, 8.716], [0.953, 6.376, 13.697], [9.3, 8.222, 9.723], [2.82, 10.339, 17.204], [6.638, 6.8, 9.982], [3.671, 2.822, 15.121], [9.32, 3.595, 9.695], [3.244, 1.716, 12.59], [1.498, 8.148, 5.118], [10.365, 4.466, 8.705], [8.969, 2.963, 13.8], [6.758, 9.815, 5.487], [2.825, 8.132, 7.328], [6.566, 3.042, 9.324], [8.307, 6.558, 7.998], [2.994, 7.885, 5.721], [3.92, 8.126, 9.73], [2.885, 0.773, 9.944], [3.49, 3.055, 13.468], [8.932, 0.849, 6.537], [10.416, 8.143, 12.036], [9.318, 9.075, 5.219], [3.603, 5.219, 6.798], [0.397, 2.699, 6.79], [4.455, 2.186, 7.185], [5.073, 0.924, 6.348], [1.646, 8.929, 13.788], [10.03, 4.15, 13.406], [5.297, 2.321, 8.584], [10.45, 8.149, 7.327], [1.056, 3.74, 7.898], [5.163, 7.748, 11.98], [9.045, 8.014, 8.157], [8.076, 9.159, 7.579], [2.789, 6.966, 24.67], [4.592, 3.455, 19.055], [9.784, 6.966, 24.667], [9.824, 9.928, 19.378], [1.274, 3.439, 19.01], [4.514, 7.395, 20.625], [1.072, 5.912, 18.917], [8.027, 2.112, 20.694], [9.777, 4.156, 24.726], [2.783, 1.715, 24.676], [1.035, 3.007, 24.304], [1.039, 1.754, 22.721], [9.898, 4.37, 19.178], [9.791, 10.844, 23.207], [9.789, 1.717, 24.678], [1.034, 4.48, 22.918], [4.536, 8.255, 24.302], [7.722, 6.115, 18.959], [6.326, 8.425, 20.84], [6.286, 9.405, 24.73], [8.043, 7.295, 20.572], [6.282, 1.715, 24.663], [2.698, 9.832, 19.258], [8.044, 1.748, 22.72], [2.787, 5.593, 23.199], [9.752, 5.831, 20.877], [2.686, 5.866, 21.051], [2.86, 3.145, 20.886], [6.209, 4.698, 19.516], [6.247, 11.112, 21.061], [9.782, 5.591, 23.201], [8.022, 7.002, 22.72], [0.98, 7.236, 20.546], [4.574, 2.009, 20.582], [9.399, 10.282, 17.234], [6.279, 5.595, 23.203], [2.789, 4.157, 24.727], [9.784, 8.41, 20.81], [2.786, 9.408, 24.728], [9.391, 5.179, 17.307], [2.865, 11.094, 20.947], [6.258, 3.175, 20.954], [8.041, 9.726, 22.918], [7.87, 3.509, 19.074], [6.282, 6.963, 24.681], [7.97, 11.321, 19.177], [4.524, 1.746, 22.715], [1.115, 0.624, 15.343], [6.287, 10.837, 23.199], [6.279, 4.156, 24.727], [2.695, 8.382, 20.751], [4.537, 9.722, 22.91], [9.266, 7.571, 16.62], [4.531, 3.006, 24.296], [2.904, 4.626, 19.44], [4.533, 4.47, 22.902], [6.339, 5.912, 21.118], [8.036, 8.255, 24.304], [1.039, 9.726, 22.908], [1.041, 7.003, 22.715], [8.029, 4.476, 22.908], [1.112, 2.017, 20.599], [1.039, 8.259, 24.298], [2.788, 10.843, 23.201], [4.54, 6.999, 22.718], [6.299, 9.891, 19.405], [4.535, 5.99, 19.251], [1.035, 11.162, 19.134], [8.032, 3.009, 24.298], [9.791, 9.405, 24.73], [3.268, 4.736, 17.211], [4.721, 11.307, 18.902], [8.133, 9.153, 16.534], [2.009, 8.091, 16.208], [7.928, 2.005, 17.271], [7.795, 6.091, 16.812], [4.545, 8.811, 19.085], [9.839, 3.116, 20.779], [0.65, 2.522, 16.369], [6.668, 10.313, 17.132], [9.091, 2.618, 15.385], [4.738, 11.217, 16.623], [3.468, 9.755, 11.837], [8.056, 8.785, 18.983], [5.834, 2.611, 16.497], [2.234, 9.707, 15.401], [6.226, 4.983, 17.281], [9.83, 2.6, 17.933], [2.196, 4.016, 13.278], [7.8, 5.524, 15.204], [0.958, 8.627, 18.915], [4.713, 4.179, 16.281], [6.83, 7.691, 16.7], [0.751, 6.484, 16.826], [8.141, 9.55, 14.883], [3.883, 10.156, 14.878], [9.779, 11.116, 21.057], [4.852, 3.711, 12.938]]}, "notes_on_the_results": {"known_limit": "Where our DFT code holds a lanthanide's 4f shell in the core, it uses pslibrary's PAW files with an added f projector. That projector was set by agreement with VASP, so a repeat in VASP isn't wholly independent. "}, "run_times": ["melt and quench of 2 cells with the learned potential PET-MAD, 64 runs (170 atoms): 2,054 to 5,430 s each on 4 vCPUs (AMD EPYC, Intel Xeon).", "r²SCAN relaxation in our DFT code, 128 runs (170 atoms): 115 to 960 s each on 16 vCPUs (AMD EPYC, Intel Xeon).", "HSE06 single point in our DFT code, 4 runs (170 atoms): 704 to 1,156 s each on 16 vCPUs (AMD EPYC, Intel Xeon)."]}